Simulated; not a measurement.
{"formula": "NiAuSb2", "space_group": "P-3m1", "property": "Mössbauer parameters", "of": {"nucleus": "121Sb"}, "method": {"name": "r²SCAN", "program": "dft", "known_error": "In our tests its isomer shifts missed 16 measured ones by 0.5 mm/s on average, and its quadrupole couplings missed 83 measured ones of various elements, three of them Sb's, by 10% in the median."}, "notes": ["The parameters are for atoms at rest. Velocities are for the γ ray of 37.13 keV. The coupling is eQVzz, for the ground level's tabulated quadrupole moment Q of −543 mb (Stone, IAEA, INDC(NDS)-0833, 2021).", "The isomer shift is against InSb, from the density at the nucleus by a straight line that is fitted to the measured shifts of 16 sites. In our tests that line put InSb itself at +0.47 mm/s, and not at zero. How well it ranks similar crystals hasn't been tested.", "Spin–orbit coupling is left out, which can move the gradients at and beside Au and Sb. In our tests it moved some heavy elements' by next to nothing, and Bi's in Bi₂Se₃ by over half."], "structure": {"cell": {"a": 4.171, "c": 5.407}, "sites": [["Ni", "1a", 0, 0, 0], ["Au", "1b", 0, 0, 0.5], ["Sb", "2d", "1/3", "2/3", 0.2036]], "relaxed_in": "r²SCAN", "starting_structure": "a calculated one, made by putting other elements into a structure from the Materials Project or the Crystallography Open Database and relaxing it with the learned potential PET-OMat"}, "values": {"sites": {"Sb": {"isomer_shift_mm_per_s": -1.34, "quadrupole_coupling_mm_per_s": -1.6, "Vzz_1e21_V_per_m2": 3.64, "asymmetry": 0, "Vzz_axis": "along c"}}}, "ground_state": {"method": "r²SCAN", "program": "dft", "energy_above_hull_meV_per_atom": 12, "magnetic_order": "none"}, "notes_on_the_results": {"notes": ["By Löwdin's projections, Sb's valence shell holds 1.80 s and 3.43 p electrons, of which the p orbital along the axis of Vzz holds 1.12 electrons, and the two across it 1.15 each on average. These counts move charge from anions to cations, so they compare only between sites with like neighbours, and to about 0.03 electron. In our tests an imbalance of under 0.2 electron followed the gradient poorly. In a few test crystals an s electron was worth about −19 mm/s of shift, and a p electron +1."]}, "run_times": {"this_property": ["r²SCAN single point with electric field gradients, 2 runs (4 atoms): 11 s (6,000 k-points) and 16 s (13,122 k-points) on 16 vCPUs (AMD EPYC).", "r²SCAN single point (4 atoms, 2,916 k-points): 26 s on 4 vCPUs (AMD EPYC).", "Together these used 8.9 vCPU-minutes."]}}